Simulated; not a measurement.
{"formula": "LaPtCu2", "space_group": "R3m", "property": "electric field gradients and quadrupole couplings", "method": {"name": "r²SCAN", "program": "dft", "known_error": "These runs use's own PAW data, which differ from the ground state's."}, "notes": ["The gradients are for atoms at rest. Vzz is the tensor's principal value of largest size. A coupling is the size of eQVzz/h, for the isotope's tabulated quadrupole moment Q (Stone, IAEA, INDC(NDS)-0833, 2021). A site's number counts its element's sites in the structure's order.", "Spin–orbit coupling is left out, which can move the gradients at and beside Pt. In our tests it moved some heavy elements' by next to nothing, and Bi's in Bi₂Se₃ by over half.", "At La, Cu1 and Cu2, a coarser mesh of k-points may change the gradient by up to a quarter, or by 0.04 × 10²¹ V/m² where it is small.", "We haven't compared a gradient at Pt with measurement, so the known error doesn't cover it."], "values": {"sites": {"La": {"Vzz_1e21_V_per_m2": -10.7, "asymmetry": 0.0, "isotope": "139La", "quadrupole_coupling_size_MHz": 53.2, "highest_NQR_line_MHz": 11.4}, "Pt": {"Vzz_1e21_V_per_m2": 24.8, "asymmetry": 0.0, "Vzz_axis": "along c"}, "Cu1": {"Vzz_1e21_V_per_m2": 5.17, "asymmetry": 0.0, "isotope": "63Cu", "quadrupole_coupling_size_MHz": 27.5, "highest_NQR_line_MHz": 13.8}, "Cu2": {"Vzz_1e21_V_per_m2": 5.7, "asymmetry": 0.0, "isotope": "63Cu", "quadrupole_coupling_size_MHz": 30.3, "highest_NQR_line_MHz": 15.2}}}, "structure": {"cell": {"a": 4.267, "c": 14.817}, "sites": [["La", "3a", 0, 0, 0], ["Pt", "3a", 0, 0, 0.2078], ["Cu", "3a", 0, 0, 0.4965], ["Cu", "3a", 0, 0, 0.802]], "relaxed_in": "r²SCAN", "starting_structure": "a calculated one from the Alexandria database"}, "ground_state": {"method": "r²SCAN", "program": "dft", "energy_above_hull_meV_per_atom": 95, "magnetic_order": "none"}, "notes_on_the_results": {"notes": ["By Löwdin's projections in the DFT code, Pt's d orbitals hold 9.13 electrons, and dxy + dx²−y² − (dxz + dyz)/2 − dz² is −0.03, with z along the axis of Vzz. These counts move charge from anions to cations, so they compare only between sites with like neighbours, and to about 0.03 electron. A positive imbalance makes Vzz more positive, but uneven p orbitals, which aren't counted, often outweigh it.", "The gradient at Pt is what is left of large parts that cancel."]}, "run_times": {"this_property": ["r²SCAN single point with electric field gradients (4 atoms, 16,000 k-points): 82 s on 4 vCPUs (AMD EPYC).", "r²SCAN single point with electric field gradients on a coarser k-mesh as a check (4 atoms, 5,600 k-points): 89 s on 4 vCPUs (Intel Xeon).", "r²SCAN single point (4 atoms, 3,125 k-points): 50 s on 4 vCPUs (AMD EPYC).", "Together these used 15 vCPU-minutes."]}}